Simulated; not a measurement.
{"formula": "AgCuAl2Se4", "space_group": "I-42m", "property": "surface energy and band edges", "of": {"face": "(1 0 3)", "termination": "half a plane of Ag, with Se at 0.42 Å beneath it as cut"}, "method": {"name": "r²SCAN on a slab, with HSE06 for the band edges that are marked so", "program": "dft", "known_error": "In our tests on ten faces, ionisation energies were on average 0.4 eV off in HSE06 and 0.8 in r²SCAN, and up to 1.1 and 1.7 too low (MgO), and seven faces' affinities 0.3 and 0.4 eV off on average, and up to 0.9 and 1.2; the surface energy is untested."}, "notes": ["The cut leaves half of one plane on each side, and a face that ends in a whole plane can have very different values.", "The cut breaks 3.5 Ag–Se (2.61 Å), 3.5 Al–Se (2.42 Å) and 3.5 Cu–Se (2.42 Å) bonds per nm², for the two new faces together.", "The slab is bare and stoichiometric. A learned potential (PET-OMat) chose its cut and starting positions, from which r²SCAN relaxed it, with its middle held. A reconstruction may have been missed.", "The remaining notes are on the crystal's structure and ground state.", "r²SCAN puts Cu's and Ag's filled d levels too high, so such a compound's gap is typically 0.6 to 1.1 eV too narrow, and can close."], "caution": "Some of these results are doubtful; see the notes after them.", "values": {"surface_energy_J_per_m2": 0.43, "ionisation_energy_eV": 5.16, "electron_affinity_eV": 4.06, "ionisation_energy_hse06_eV": 5.69, "electron_affinity_hse06_eV": 3.94, "gap_at_face_eV": 1.09, "tensile_surface_stress_averaged_over_directions_N_per_m": 0.7, "outer_atoms_move_out_from_slab_middle_A": {"Ag": -0.83}}, "structure": {"cell": {"a": 5.595, "c": 11.775}, "sites": [["Ag", "2a", 0, 0, 0], ["Cu", "2b", 0, 0, 0.5], ["Al", "4d", 0, 0.5, 0.25], ["Se", "8i", 0.2346, 0.2346, 0.368]], "relaxed_in": "r²SCAN", "starting_structure": "a calculated one from the Alexandria database", "slab": {"atoms": 96, "thickness_A": 19.3, "surface_cell": {"a": 5.59, "b": 20.5, "gamma": 90.0}}}, "ground_state": {"method": "r²SCAN", "program": "dft", "energy_above_hull_meV_per_atom": 34, "magnetic_order": "none"}, "notes_on_the_results": {"notes": ["Relaxing moves Ag atoms by up to 1.1 Å, so the values are of a face that has rearranged, and may no longer end as it was cut.", "Another cut of this face gives 0.41 J/m², as the mean of its two sides.", "Another cut of this face, which the learned potential puts about as low or lower, wasn't calculated to the end or failed a check."]}, "run_times": {"this_property": ["The learned potential PET-OMat, first guess at the structure, which DFT may not use (8 atoms): 8 s on 4 vCPUs (Intel Xeon).", "The learned potential PET-OMat, screening and relaxations of candidate slabs, 3 runs (at most 128 atoms): from 60 s (1 face) to 4.5 min (13 faces) on 16 vCPUs (Intel Xeon), summing to 6.8 min.", "r²SCAN single point, 11 runs: from 13 s (8 atoms, 80 k-points) to 2.5 min (8 atoms, 1,260 k-points) on 4 vCPUs (AMD EPYC), summing to 7.2 min.", "r²SCAN single point, 11 runs (cell with vacuum): from 23 s (64 atoms, 3 k-points) to 2.8 min (48 atoms, 60 k-points) on 16 vCPUs (AMD EPYC), summing to 11 min.", "r²SCAN relaxation in a fixed cell (24 atoms, 9 k-points, cell with vacuum, 4 steps): 49 s on 4 vCPUs (Intel Xeon Platinum 8488C).", "r²SCAN relaxation in a fixed cell, 2 runs (cell with vacuum): 27 s (48 atoms, 3 k-points, 5 steps) and 56 s (64 atoms, 4 k-points, 6 steps) on 16 vCPUs (AMD EPYC).", "r²SCAN relaxation in a fixed cell, 5 runs (cell with vacuum): from 19 s (32 atoms, 9 k-points, 5 steps) to 2.2 min (96 atoms, 4 k-points, 6 steps) on 16 vCPUs (AMD EPYC), summing to 5.8 min.", "r²SCAN single point with band energies, 4 runs (cell with vacuum): from 36 s (32 atoms, 16 k-points, bands at 24 k-points) to 4.6 min (96 atoms, 4 k-points, bands at 14 k-points) on 16 vCPUs (AMD EPYC), summing to 12 min.", "r²SCAN single point with band energies (8 atoms, 75 k-points, bands at 1 k-point): 8 s on 4 vCPUs (AMD EPYC).", "HSE06 single point, 5 runs: from 16 s (8 atoms, 75 k-points) to 7.7 min (64 atoms, 4 k-points, cell with vacuum) on 16 vCPUs, summing to 14 min.", "Together these used 14 vCPU-hours.", "These runs were for 5 cuts of its faces together."]}}